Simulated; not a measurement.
{"formula": "KH3Se2O6", "space_group": "Pbcn", "property": "relaxed structure and ground state", "method": {"name": "vdW-DF3-opt2", "program": "VASP 6.6.1", "in_general": "The crystal is relaxed with density functional theory in VASP, a plane-wave PAW code, using vdW-DF3-opt2, a nonlocal van der Waals functional, with spin. DFT starts from a learned potential's guess (PET-MAD or PET-OMat) where that lies near the starting structure, and from the starting structure too where the guess goes far. A few collinear magnetic orders are tried wherever a moment survives, and the relaxation keeps the starting symmetry unless such an order lowers it. All this is at 0 K, for perfectly ordered crystals, without zero-point energy, spin–orbit coupling or a Hubbard U. VASP gives the energies, forces and stresses, and our own optimiser moves the atoms and the cell, with the stress corrected for the finite cutoff.", "caveats": ["In the real crystal, the H of each of the shortest hydrogen bonds lies in one of two places at random. Here it lies midway between them."]}, "structure": {"cell": {"a": 15.92, "b": 6.146, "c": 6.28}, "sites": [["K", "4c", 0, 0.1827, 0.25], ["H", "4c", 0, 0.617, 0.25], ["H", "8d", 0.1747, 0.0625, 0.535], ["Se", "8d", 0.1518, 0.3191, 0.7998], ["O", "8d", 0.0647, 0.3937, 0.6451], ["O", "8d", 0.1114, 0.1067, 0.9363], ["O", "8d", 0.2117, 0.1846, 0.5972]], "relaxed_in": "vdW-DF3-opt2", "starting_structure": "a calculated one from the Materials Project", "before_relaxation": {"space_group": "Pbcn", "cell": {"a": 16.252, "b": 6.403, "c": 6.478}, "sites": [["K", "4c", 0, 0.1886, 0.25], ["H", "4c", 0, 0.6233, 0.25], ["H", "8d", 0.172, 0.0585, 0.531], ["Se", "8d", 0.1502, 0.308, 0.7908], ["O", "8d", 0.0634, 0.3866, 0.6491], ["O", "8d", 0.1112, 0.1091, 0.9328], ["O", "8d", 0.2069, 0.1785, 0.5914]]}}, "values": {"volume_Å3_per_atom": 12.8, "density_g_per_cm3": 3.2, "formation_energy_eV_per_atom": -1.127, "band_gap_eV": 4.36, "least_direct_gap_eV": 4.36, "magnetic_order": "none"}, "notes_on_the_results": {"notes": ["Relaxed KH₃Se₂O₆: space group Pbcn, 48 atoms in the primitive cell, 12.80 Å³ per atom, 3.20 g/cm³", "Neighbours: K has 8 O at 2.69 to 2.98 Å. H1 has 2 O at 1.22 Å (174° apart). H2 has 1 O at 1.03 Å, and faces 1 O at 1.58 Å (O–H···O 174°). Se has 3 O (1 at 1.69, 1 at 1.75 and 1 at 1.79 Å) [SeO₃ trigonal pyramid]. O1 has 1 H at 1.22 Å, 1 Se at 1.75 Å and 2 K at 2.88 and 2.98 Å. O2 has 1 H at 1.58 Å on another atom, 1 Se at 1.69 Å and 2 K at 2.69 and 2.77 Å. O3 has 1 H at 1.03 Å and 1 Se at 1.79 Å. The shortest K–K distance is 3.86 Å.", "The strongest bonds, judged by their lengths, form layers, and the shortest contact between those is Se–O at 2.86 Å.", "Formation energy: −1.127 eV per atom, from bcc K (space group Im-3m), H₂ molecules, trigonal Se (space group P3_121) and O₂ molecules.", "Magnetism: no moments survive from a start with parallel spins.", "Band gap (vdW-DF3-opt2): 4.36 eV, direct, at Γ."]}, "run_times": {"this_calculation": ["The learned potential PET-MAD, first guess at the structure, which DFT may not use (48 atoms): 16 s on 4 vCPUs (AMD EPYC).", "VASP, vdW-DF3-opt2 single point (48 atoms, 8 k-points, spin-polarised, light settings): 3.6 min on 32 vCPUs (AMD EPYC).", "The learned potential PET-OMat, finite-difference Hessian to precondition DFT's relaxation, 2 runs (48 atoms): 11 to 12 s each on 4 vCPUs (AMD EPYC).", "VASP, vdW-DF3-opt2 relaxation, 2 runs (48 atoms): 11 min (32 k-points, 3 steps) and 11 min (8 k-points, 6 steps) on 32 vCPUs (AMD EPYC).", "VASP, vdW-DF3-opt2 single point with band energies (48 atoms, 18 k-points, bands at 52 k-points): 8.2 min on 32 vCPUs (AMD EPYC).", "Together these used 18 vCPU-hours."]}}